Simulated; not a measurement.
{"formula": "BiScO3", "space_group": "C2/c", "property": "vacancy", "of": {"defect": "Sc vacancy", "charge": 0}, "method": {"name": "r²SCAN supercell, relaxed in a fixed cell", "program": "dft", "known_error": "In 25 pure metals the vacancy's energy was 0.3 eV from the measured one on average and up to 1.1 eV off, and five vacancies other than O's in compounds with a gap were 0.2 to 1.1 eV too low; no alloy or metallic compound was checked, and of magnetic compounds only two oxides, whose O vacancies were 0.3 and 0.9 eV too high."}, "notes": ["Only the neutral defect was calculated, though in a crystal with a gap a charged one may cost less.", "An element's sites are numbered in the order in which the structure lists them.", "The values leave out spin–orbit coupling.", "The remaining notes are on the crystal's structure and ground state.", "With spin–orbit coupling a gap in r²SCAN is usually too narrow, so it needn't be nearer the real one than the gap without."], "values": {"formation_energy_with_its_atom_put_in_its_element_eV": null, "element_as": null, "change_of_net_moment_muB": null}, "structure": {"cell": {"a": 9.889, "b": 5.834, "c": 10.063, "beta": 108.47}, "sites": [["Bi", "8f", 0.1354, 0.1826, 0.6337], ["Sc", "4c", 0.25, 0.25, 0], ["Sc", "4e", 0, 0.2479, 0.25], ["O", "8f", 0.0809, 0.182, 0.082], ["O", "8f", 0.1474, 0.0317, 0.8344], ["O", "8f", 0.1602, 0.4642, 0.3673]], "relaxed_in": "r²SCAN", "starting_structure": "a calculated one from the Materials Project"}, "ground_state": {"method": "r²SCAN", "program": "dft", "energy_above_hull_meV_per_atom": 25, "magnetic_order": "none"}, "notes_on_the_results": {"notes": ["Its energy isn't settled. Of the 39 atoms over 5.0 Å away, it moves 1 by more than the 0.5 Å that is allowed. The largest such move is O's 0.83 Å, so the supercell may be too small for it, or the crystal unstable. In a supercell of 80 atoms that repeats every 11.5 Å, the calculation gave 12.73 eV for the vacancy on Sc2, against hcp Sc (space group P6_3/mmc, ferromagnetic in r²SCAN, unlike the real metal; the moments lower that metal by about 40 meV per Sc atom). The cell's net moment changed by 1.00 μB. A lone vacancy's energy in this crystal may be very different, so nothing here counts as a value. A learned potential (PET-OMat) gave DFT its first guess. Eight further starting structures for DFT had a new bond between two of the vacancy's anions. Those gave no clearly lower form.", "The remaining notes are on the crystal's structure and ground state.", "The crystal's relaxation began in space group Cc with 20 atoms in the primitive cell, and ended within 0.03 Å of the higher symmetry of space group C2/c.", "Without spin–orbit coupling, a wide gap in r²SCAN of an oxide of Bi is typically within about 10% of the measured edge of absorption."]}, "run_times": {"this_property": ["The learned potential PET-OMat, relaxations of a supercell with a vacancy (79 atoms, 2 defect positions): 3.1 min on 16 vCPUs (AMD EPYC).", "r²SCAN relaxation in a fixed cell, 29 runs (9 k-points): from 69 s (80 atoms, 8 steps) to 6.0 min (79 atoms, spin-polarised, 18 steps) on 16 vCPUs (AMD EPYC), summing to 65 min.", "r²SCAN single point, 34 runs (79 atoms, spin-polarised): from 50 s (9 k-points) to 1.9 min (16 k-points) on 16 vCPUs (AMD EPYC), summing to 40 min.", "r²SCAN single point, 2 runs (20 atoms): 16 s (36 k-points) and 23 s (64 k-points) on 4 vCPUs (AMD EPYC).", "Together these used 29 vCPU-hours.", "Its runs, timed or not, include those on the perfect crystal, but not any shared ones behind its element's energy."]}}